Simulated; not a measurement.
{"formula": "NiNb3S6", "space_group": "P6_322", "property": "altermagnetism and spin splitting", "method": {"name": "r²SCAN", "program": "dft", "known_error": "Its classing of a given order agreed with a second analysis for all 137 antiferromagnets in our tests, so it is as sure as the calculated order and structure."}, "notes": ["The remaining notes are on the crystal's structure and ground state.", "Without a U, r²SCAN can turn an insulating sulfide or selenide with moments into a metal, as r²SCAN did GaV₄S₈ in our tests, though most such metals had no gap in HSE06 either.", "r²SCAN can give a metal moments that are too large, or that the real one lacks, and can choose the wrong order."], "caution": "Some of these results are doubtful; see the notes after them.", "structure": {"cell": {"a": 5.801, "c": 11.974}, "sites": [["Ni", "2c", "1/3", "2/3", 0.25], ["Nb", "2a", 0, 0, 0], ["Nb", "4f", "1/3", "2/3", 0.5032], ["S", "12i", -0.0022, 0.3321, 0.6301]], "relaxed_in": "r²SCAN", "starting_structure": "a measured one from the Crystallography Open Database"}, "values": {"is_altermagnet": false, "largest_spin_moment_within_a_sphere_μB": 1.22, "best_other_order_less_best_altermagnet_meV_per_magnetic_atom": -1.1}, "ground_state": {"method": "r²SCAN", "program": "dft", "energy_above_hull_meV_per_atom": 0, "magnetic_order": "antiferromagnetic"}, "notes_on_the_results": {"notes": ["In the calculated order, spins are opposed in 2/3 of the Ni–Ni pairs at 5.80 Å and in 1/3 at 6.86 Å. The real crystal's pattern can be another.", "It isn't an altermagnet, since a translation takes one spin's atoms to the other's, which makes the two spins' bands the same at every k-point. Of the orders that were searched, the best altermagnet lies within 4 meV per Ni of it, which is too close to rank. That compares the best order of each sort on the structure and k-points of the search's rougher runs, and so leaves out what each gains by relaxing."]}}